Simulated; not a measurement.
{"formula": "AgPbSF", "space_group": "P4/nmm", "property": "band gap", "method": {"name": "HSE06, without phonons or spin–orbit coupling, but for the values that name the coupling", "program": "dft", "known_error": "In our tests on ten halides of Tl or Pb, HSE06 without spin–orbit coupling missed the measured gap by 0.3 eV on average, either way."}, "notes": ["HSE06's band edges were sought on its k-mesh, at points where the ground state's bands lie at or near their edges, and where its own levels pointed to a narrower gap. So a place that symmetry doesn't fix is usually taken from those bands, and is only rough.", "The change that spin–orbit coupling makes to the gap is from HSE06 made self-consistent with it.", "In our tests on five halides of Tl or Pb, HSE06's gap with the coupling was 0.4 to 1.0 eV narrower than the measured one.", "Coordinates of k are in the reciprocal axes of the conventional cell."], "values": {"band_gap_eV": 2.18, "gap_type": "indirect", "valence_top_at": "near k = (0.17, 0.17, 0.04)", "conduction_bottom_at": "Γ", "least_direct_gap_eV": 2.63, "least_direct_gap_at": "near k = (0.29, 0.04, 0.44)", "band_gap_with_spin_orbit_eV": 2.0, "least_direct_gap_with_spin_orbit_eV": 2.42}, "structure": {"origin_choice": 2, "cell": {"a": 4.053, "c": 9.256}, "sites": [["Ag", "2a", 0.75, 0.25, 0], ["Pb", "2c", 0.25, 0.25, 0.3366], ["S", "2c", 0.25, 0.25, 0.8085], ["F", "2b", 0.75, 0.25, 0.5]], "relaxed_in": "r²SCAN", "starting_structure": "a calculated one from the Alexandria database"}, "ground_state": {"method": "r²SCAN", "program": "dft", "energy_above_hull_meV_per_atom": 14, "band_gap_eV": 1.65, "band_gap_with_spin_orbit_eV": 1.47, "magnetic_order": "none"}, "run_times": {"this_property": ["HSE06 single point with band energies, 2 runs (8 atoms): 15 s (32 k-points, bands at 3 k-points) and 31 s (64 k-points, bands at 5 k-points) on 16 vCPUs (Intel Xeon).", "HSE06+SOC single point with band energies (8 atoms, 32 k-points, bands at 3 k-points): 80 s on 16 vCPUs (Intel Xeon).", "Together these used 34 vCPU-minutes."]}}